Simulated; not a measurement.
{"material": "amorphous Ti₀.₆Zr₀.₄O₂ on monolayer MoTe₂", "family": "amorphous insulators on monolayer channels", "design": {"channel": "MoTe2", "host": "Ti", "guest": "Zr", "share": 0.4, "nitrogen": 0}, "what": "one periodic stack of amorphous Ti₀.₆Zr₀.₄O₂ and monolayer MoTe₂, with two interfaces", "formula": "Mo12Ti28Zr19H8O98Te24", "method": "A stack is periodic, with one perfect trigonal prismatic sheet of 12 formula units between the two faces of a film of the insulator. The film was melted and quenched alone by the learned potential PET-MAD, with every mass set to 25 u, and four hydrogens on each face, which extra anions balance (two H₂O in an oxide). Restraints kept it within 21 Å, the anions apart, and each hydrogen on an anion near its face. That potential, with D3's dispersion, laid the sheet on the film and set the stack's height. Then r²SCAN+rVV10 relaxed its atoms for up to about eight steps at Γ, and r²SCAN at one other k-point lined up the sheet and the film's middle by the potentials at their atoms. The insulator's edges are medians over 6 cells of the glass alone, which PET-MAD quenched and r²SCAN relaxed. They are from PBE0 with 1/ε∞ of exact exchange, in one snapshot of PET-MAD's zero-point and 300 K vibrations. The sheet is cut from the 2H crystal, as r²SCAN+rVV10 relaxes that. Its edges are the free sheet's in HSE06, each moved as spin–orbit coupling moves r²SCAN's. The code is our DFT code, but for the crystal, the spin–orbit shifts and the glass's ε∞, which are VASP's.", "check_against_measurements": {"summary": "This method failed its check, against 20 barriers for holes by photoemission on MoS₂ and WS₂ of one or more layers. A change of insulator was 1.31 eV off (root mean square), where 0.5 was allowed and predicting no change gives 1.28. The values were 1.0 eV off, and the worst, one each of TiO₂ and ZnO, 2.5 eV. Three changes of channel on silica were 0.95 eV off, against 0.57. Six conduction edges by internal photoemission were from 0.4 eV too low to 1.4 eV too high. These figures are from before hydrogen was tethered to the anions in the melt. The channel's gap, which the barrier for electrons subtracts, is unchecked, as are the density, the permittivity and the bonds.", "properties": {}}, "caveats": ["The barriers rest on the dipoles of the film's faces, which the potential and the assumed amount of hydrogen set, and the standard errors leave that out. The potential feels no long-range field, and nothing keeps a film unpolarised. So a stack's barriers are for the film's middle, between faces whose own can differ by 2 eV. An insulator that is grown on a sheet may meet it quite differently, and its screening of the sheet's gap isn't included.", "A stack has a gap if r²SCAN gives it over 0.3 eV at its one k-point. The others are averaged in, and the mean is unsound if they are the majority.", "By our own rule, a cell is partly crystallised if its cations' strongest Bragg peak is over half a perfect crystal's. Glassy ones have 0.15 to 0.4 of it, and some lie between.", "The hybrid's gaps of these glasses can miss those of real films by about 2 eV either way. Silica's is 9.9 eV against a measured 8.9 (Afanas'ev and Stesmans, 2000).", "The quick quench leaves defects in some films, such as molecules of water, or silicon with under four anions."], "this_stack": {"electron_barrier_ev": 0.258, "hole_barrier_ev": 3.339, "r2scan_gap_at_one_k_point_ev": 0.871}, "mean_of_all_stacks": {"electron_barrier_ev": 0.27, "hole_barrier_ev": 3.325, "percent_with_a_gap": 100.0}, "partly_crystallised": false, "strongest_bragg_peak_of_the_cations": 0.247, "closest_pair_across_without_hydrogen": {"atoms": "Te–O", "angstrom": 2.97}, "hydrogens_on_no_anion": 0, "oxygens_with_two_or_more_hydrogens": 1, "quench_ps": 15.0, "structure_from_learned_potential": {"lattice_angstrom": [[12.271, 0.0, 0.0], [-6.135, 10.627, 0.0], [0.0, 0.0, 25.652]], "sites_fractional": [["Mo", 0.1707, 0.6591, 0.0681], ["Te", 0.838, 0.3268, 0.9973], ["Te", 0.8395, 0.3284, 0.1375], ["Mo", 0.3382, 0.9938, 0.0686], ["Te", 0.0051, 0.6608, 0.9979], ["Te", 0.0046, 0.6605, 0.1379], ["Mo", 0.1731, 0.1621, 0.0679], ["Te", 0.8409, 0.8299, 0.9967], ["Te", 0.8373, 0.8267, 0.1373], ["Mo", 0.3383, 0.4938, 0.0664], ["Te", 0.0058, 0.1601, 0.9979], ["Te", 0.0052, 0.1614, 0.1375], ["Mo", 0.5052, 0.8279, 0.0669], ["Te", 0.1712, 0.4941, 0.9969], ["Te", 0.1727, 0.4932, 0.1371], ["Mo", 0.5048, 0.3292, 0.0679], ["Te", 0.173, 0.9946, 0.9981], ["Te", 0.1716, 0.9946, 0.1381], ["Mo", 0.6745, 0.6617, 0.0654], ["Te", 0.3386, 0.327, 0.9968], ["Te", 0.3384, 0.3296, 0.1377], ["Mo", 0.8382, 0.9942, 0.0677], ["Te", 0.5052, 0.6614, 0.9963], ["Te", 0.5085, 0.6609, 0.1345], ["Mo", 0.6721, 0.1613, 0.068], ["Te", 0.3357, 0.8259, 0.9986], ["Te", 0.3386, 0.8257, 0.1379], ["Mo", 0.8383, 0.4941, 0.0674], ["Te", 0.5042, 0.1612, 0.999], ["Te", 0.5054, 0.1621, 0.1378], ["Mo", 0.0054, 0.8281, 0.0678], ["Te", 0.6714, 0.4922, 0.9965], ["Te", 0.6726, 0.4966, 0.137], ["Mo", 0.0056, 0.3278, 0.0673], ["Te", 0.6722, 0.9952, 0.9976], ["Te", 0.671, 0.9936, 0.1375], ["Ti", 0.5532, 0.8377, 0.7745], ["O", 0.8555, 0.4941, 0.6561], ["Zr", 0.9755, 0.8018, 0.4548], ["O", 0.3442, 0.9384, 0.4249], ["O", 0.2086, 0.7246, 0.5561], ["Ti", 0.1074, 0.7919, 0.5747], ["O", 0.3605, 0.0332, 0.668], ["O", 0.608, 0.9303, 0.3841], ["O", 0.4345, 0.6143, 0.3284], ["O", 0.106, 0.3671, 0.5575], ["O", 0.1398, 0.8538, 0.5012], ["Zr", 0.2532, 0.78, 0.4761], ["O", 0.0156, 0.4637, 0.3963], ["Ti", 0.669, 0.6604, 0.6482], ["O", 0.6516, 0.7063, 0.2898], ["O", 0.8067, 0.3136, 0.7125], ["O", 0.4427, 0.7896, 0.4656], ["Zr", 0.6398, 0.0943, 0.6406], ["O", 0.4154, 0.2885, 0.6591], ["O", 0.6761, 0.8496, 0.5043], ["Ti", 0.432, 0.0951, 0.519], ["O", 0.1751, 0.1723, 0.5907], ["O", 0.1036, 0.327, 0.4338], ["O", 0.7527, 0.3988, 0.4626], ["Zr", 0.7482, 0.7274, 0.3602], ["Ti", 0.5734, 0.9447, 0.5388], ["O", 0.5195, 0.6479, 0.641], ["Zr", 0.7317, 0.2356, 0.4999], ["O", 0.5555, 0.2563, 0.8663], ["O", 0.6913, 0.4547, 0.5602], ["Zr", 0.2872, 0.1081, 0.3961], ["O", 0.1158, 0.1474, 0.8186], ["Ti", 0.6791, 0.5008, 0.4923], ["O", 0.2429, 0.3507, 0.2777], ["O", 0.502, 0.9272, 0.6265], ["O", 0.335, 0.3121, 0.3852], ["O", 0.0407, 0.5113, 0.6088], ["O", 0.6281, 0.5282, 0.3664], ["O", 0.4871, 0.4342, 0.8314], ["Ti", 0.4917, 0.3, 0.8006], ["O", 0.9134, 0.0019, 0.6314], ["O", 0.4275, 0.187, 0.5762], ["Ti", 0.2731, 0.5131, 0.2839], ["O", 0.2579, 0.6826, 0.3999], ["O", 0.1596, 0.2753, 0.7311], ["O", 0.1686, 0.5691, 0.4895], ["O", 0.4911, 0.7755, 0.5654], ["O", 0.9451, 0.2426, 0.7778], ["Ti", 0.9658, 0.4134, 0.6738], ["O", 0.9914, 0.2871, 0.6584], ["O", 0.813, 0.642, 0.474], ["O", 0.5646, 0.5661, 0.4856], ["O", 0.6231, 0.2683, 0.6423], ["O", 0.3423, 0.2457, 0.7623], ["Zr", 0.4473, 0.7481, 0.3838], ["O", 0.7733, 0.0707, 0.6818], ["O", 0.4836, 0.9315, 0.8016], ["O", 0.277, 0.7948, 0.7271], ["Zr", 0.9155, 0.2648, 0.3969], ["Ti", 0.8685, 0.4954, 0.5846], ["O", 0.111, 0.7654, 0.6453], ["O", 0.8047, 0.4518, 0.3472], ["Ti", 0.1826, 0.5063, 0.4224], ["O", 0.399, 0.9354, 0.5246], ["Zr", 0.4783, 0.483, 0.4107], ["O", 0.3274, 0.5378, 0.5512], ["O", 0.9626, 0.8885, 0.5261], ["O", 0.7538, 0.7821, 0.6977], ["O", 0.0892, 0.0013, 0.4334], ["O", 0.1563, 0.124, 0.3476], ["Zr", 0.137, 0.0598, 0.5208], ["O", 0.1902, 0.9778, 0.5834], ["Ti", 0.2963, 0.107, 0.631], ["Zr", 0.9746, 0.5974, 0.365], ["Zr", 0.3819, 0.9826, 0.7399], ["O", 0.6001, 0.1208, 0.5575], ["Zr", 0.5333, 0.0447, 0.4038], ["O", 0.0077, 0.2113, 0.3447], ["O", 0.4859, 0.1731, 0.3712], ["O", 0.8685, 0.8978, 0.3236], ["Ti", 0.1821, 0.5548, 0.5645], ["Ti", 0.543, 0.0878, 0.8436], ["O", 0.5458, 0.3796, 0.4452], ["O", 0.4203, 0.493, 0.733], ["Zr", 0.9705, 0.0229, 0.3738], ["O", 0.8523, 0.0712, 0.4132], ["Ti", 0.413, 0.5182, 0.8031], ["O", 0.7477, 0.7457, 0.591], ["O", 0.4451, 0.1196, 0.7978], ["O", 0.487, 0.9963, 0.9046], ["Ti", 0.2416, 0.8284, 0.3581], ["O", 0.2189, 0.4602, 0.3552], ["O", 0.9015, 0.7116, 0.3774], ["O", 0.3759, 0.622, 0.2315], ["O", 0.2824, 0.6523, 0.6364], ["Ti", 0.5337, 0.3562, 0.6052], ["O", 0.2479, 0.3633, 0.6422], ["Zr", 0.0669, 0.1749, 0.6566], ["Ti", 0.7133, 0.9189, 0.436], ["O", 0.4993, 0.691, 0.8111], ["O", 0.4418, 0.4076, 0.5688], ["Ti", 0.168, 0.0966, 0.7584], ["Ti", 0.1027, 0.2818, 0.7997], ["O", 0.8407, 0.8645, 0.4238], ["Ti", 0.7005, 0.383, 0.692], ["O", 0.4044, 0.8681, 0.3406], ["Zr", 0.6559, 0.347, 0.3917], ["O", 0.5806, 0.0836, 0.717], ["O", 0.6413, 0.492, 0.6572], ["O", 0.307, 0.11, 0.4803], ["O", 0.014, 0.2863, 0.8738], ["O", 0.6193, 0.3668, 0.755], ["O", 0.956, 0.6531, 0.5576], ["Ti", 0.2731, 0.3586, 0.5688], ["O", 0.7258, 0.9531, 0.7667], ["Ti", 0.1905, 0.2917, 0.3433], ["O", 0.7194, 0.0108, 0.5785], ["O", 0.9834, 0.038, 0.7267], ["Ti", 0.0498, 0.2602, 0.5028], ["O", 0.247, 0.4335, 0.8186], ["O", 0.7239, 0.2142, 0.395], ["O", 0.8307, 0.3428, 0.5615], ["Zr", 0.4803, 0.6642, 0.5045], ["O", 0.2149, 0.985, 0.7644], ["Ti", 0.4544, 0.7545, 0.6397], ["Ti", 0.8266, 0.953, 0.7029], ["O", 0.0977, 0.7393, 0.4198], ["O", 0.079, 0.5325, 0.7153], ["O", 0.5485, 0.1666, 0.4667], ["O", 0.6512, 0.0321, 0.4729], ["Ti", 0.3277, 0.3435, 0.702], ["O", 0.2316, 0.9652, 0.3457], ["Zr", 0.7668, 0.1495, 0.7555], ["O", 0.134, 0.5194, 0.2667], ["O", 0.6067, 0.733, 0.4061], ["O", 0.7045, 0.1532, 0.8288], ["O", 0.8992, 0.2587, 0.4767], ["O", 0.1954, 0.1195, 0.6834], ["Zr", 0.8297, 0.9223, 0.5615], ["O", 0.1151, 0.7005, 0.3166], ["O", 0.2103, 0.2644, 0.5046], ["O", 0.9748, 0.0958, 0.5222], ["Ti", 0.1769, 0.6845, 0.6809], ["O", 0.3665, 0.5593, 0.4376], ["O", 0.5019, 0.7981, 0.7097], ["H", 0.696, 0.7861, 0.272], ["H", 0.4646, 0.6692, 0.2388], ["H", 0.5188, 0.6516, 0.3088], ["H", 0.1289, 0.5938, 0.2777], ["H", 0.4496, 0.9069, 0.8992], ["H", 0.0219, 0.24, 0.9026], ["H", 0.6176, 0.323, 0.8876], ["H", 0.9246, 0.2448, 0.8651]]}, "structure_after_r2scan": {"lattice_angstrom": [[12.271, 0.0, 0.0], [-6.135, 10.627, 0.0], [0.0, 0.0, 25.652]], "sites_fractional": [["Mo", 0.2024, 0.6474, 0.0707], ["Te", 0.8645, 0.3149, 0.9989], ["Te", 0.8671, 0.3165, 0.1412], ["Mo", 0.3615, 0.9782, 0.0709], ["Te", 0.0328, 0.6492, 0.0019], ["Te", 0.0322, 0.6493, 0.1386], ["Mo", 0.2056, 0.1498, 0.0699], ["Te", 0.8693, 0.818, 0.9977], ["Te", 0.8662, 0.8158, 0.1404], ["Mo", 0.3619, 0.478, 0.0691], ["Te", 0.0335, 0.1492, 0.002], ["Te", 0.0325, 0.1489, 0.1378], ["Mo", 0.5336, 0.8206, 0.0695], ["Te", 0.1993, 0.483, 0.9985], ["Te", 0.1993, 0.4802, 0.1403], ["Mo", 0.5331, 0.3231, 0.0709], ["Te", 0.2017, 0.9833, 0.9989], ["Te", 0.1995, 0.9832, 0.1415], ["Mo", 0.7079, 0.6501, 0.0678], ["Te", 0.3671, 0.3161, 0.9986], ["Te", 0.3658, 0.3176, 0.1415], ["Mo", 0.8608, 0.9772, 0.0694], ["Te", 0.5339, 0.6499, 0.0004], ["Te", 0.5378, 0.6495, 0.1351], ["Mo", 0.7041, 0.1493, 0.0707], ["Te", 0.3636, 0.8137, 0.0007], ["Te", 0.3665, 0.8144, 0.1415], ["Mo", 0.8614, 0.4777, 0.0699], ["Te", 0.5329, 0.1519, 0.0039], ["Te", 0.533, 0.1505, 0.1391], ["Mo", 0.034, 0.8218, 0.0699], ["Te", 0.6994, 0.4804, 0.9981], ["Te", 0.7013, 0.4854, 0.1409], ["Mo", 0.0323, 0.3204, 0.0694], ["Te", 0.6989, 0.9835, 0.9987], ["Te", 0.6992, 0.9813, 0.1411], ["Ti", 0.5467, 0.8426, 0.7742], ["O", 0.8477, 0.498, 0.6543], ["Zr", 0.9674, 0.8042, 0.4543], ["O", 0.3335, 0.9409, 0.4247], ["O", 0.2005, 0.7286, 0.5548], ["Ti", 0.0987, 0.7956, 0.5734], ["O", 0.3551, 0.036, 0.6666], ["O", 0.6031, 0.9333, 0.3837], ["O", 0.4301, 0.6089, 0.3332], ["O", 0.0986, 0.369, 0.5567], ["O", 0.1333, 0.8581, 0.5001], ["Zr", 0.2448, 0.7823, 0.475], ["O", 0.0098, 0.467, 0.3952], ["Ti", 0.6605, 0.6637, 0.6479], ["O", 0.642, 0.7092, 0.2903], ["O", 0.7997, 0.3159, 0.7098], ["O", 0.4363, 0.7925, 0.4648], ["Zr", 0.6336, 0.0996, 0.6395], ["O", 0.4071, 0.2906, 0.6585], ["O", 0.6685, 0.8518, 0.5041], ["Ti", 0.4233, 0.0969, 0.5186], ["O", 0.1647, 0.1739, 0.5895], ["O", 0.0945, 0.3294, 0.4332], ["O", 0.7426, 0.3982, 0.4621], ["Zr", 0.7426, 0.7326, 0.3601], ["Ti", 0.5638, 0.9459, 0.5386], ["O", 0.5114, 0.6516, 0.6402], ["Zr", 0.7222, 0.2364, 0.4995], ["O", 0.5478, 0.2594, 0.8654], ["O", 0.6817, 0.4572, 0.5588], ["Zr", 0.28, 0.1123, 0.3955], ["O", 0.1112, 0.1496, 0.8173], ["Ti", 0.67, 0.502, 0.4904], ["O", 0.2372, 0.351, 0.2771], ["O", 0.4954, 0.9313, 0.6248], ["O", 0.3272, 0.314, 0.3843], ["O", 0.0326, 0.5136, 0.6067], ["O", 0.622, 0.5348, 0.3658], ["O", 0.4817, 0.4378, 0.8297], ["Ti", 0.4846, 0.3017, 0.8001], ["O", 0.9048, 0.0038, 0.6309], ["O", 0.421, 0.1922, 0.5752], ["Ti", 0.2796, 0.5183, 0.2828], ["O", 0.2523, 0.6855, 0.3988], ["O", 0.1518, 0.2758, 0.7304], ["O", 0.161, 0.572, 0.4883], ["O", 0.4838, 0.7776, 0.5648], ["O", 0.9399, 0.247, 0.7776], ["Ti", 0.9588, 0.4168, 0.6713], ["O", 0.9859, 0.2907, 0.6575], ["O", 0.8046, 0.6423, 0.4715], ["O", 0.556, 0.5669, 0.4845], ["O", 0.6146, 0.2715, 0.6415], ["O", 0.3355, 0.2466, 0.7607], ["Zr", 0.4421, 0.7516, 0.3838], ["O", 0.7669, 0.0753, 0.681], ["O", 0.4756, 0.9356, 0.7989], ["O", 0.2693, 0.7982, 0.7264], ["Zr", 0.9067, 0.2682, 0.3961], ["Ti", 0.858, 0.4977, 0.583], ["O", 0.1021, 0.7667, 0.6436], ["O", 0.7979, 0.4537, 0.3478], ["Ti", 0.1766, 0.5078, 0.4202], ["O", 0.3928, 0.9372, 0.5235], ["Zr", 0.4698, 0.4861, 0.4086], ["O", 0.3191, 0.5412, 0.5506], ["O", 0.9559, 0.8901, 0.5261], ["O", 0.7437, 0.7849, 0.6973], ["O", 0.0825, 0.0048, 0.4331], ["O", 0.1479, 0.1254, 0.3468], ["Zr", 0.1297, 0.0618, 0.5195], ["O", 0.1865, 0.9825, 0.5817], ["Ti", 0.2906, 0.1104, 0.6305], ["Zr", 0.9677, 0.6009, 0.3642], ["Zr", 0.3763, 0.9864, 0.7393], ["O", 0.591, 0.1233, 0.5571], ["Zr", 0.5238, 0.0446, 0.4028], ["O", 0.9994, 0.2144, 0.3445], ["O", 0.4766, 0.1737, 0.3709], ["O", 0.8593, 0.9028, 0.3237], ["Ti", 0.174, 0.5583, 0.5625], ["Ti", 0.5368, 0.0925, 0.8438], ["O", 0.5377, 0.3816, 0.4432], ["O", 0.4161, 0.496, 0.7315], ["Zr", 0.9632, 0.0269, 0.3736], ["O", 0.8454, 0.0755, 0.4135], ["Ti", 0.4085, 0.5219, 0.8017], ["O", 0.7382, 0.7478, 0.5903], ["O", 0.4355, 0.1209, 0.7976], ["O", 0.4955, 0.9983, 0.9023], ["Ti", 0.2355, 0.8328, 0.3578], ["O", 0.2113, 0.4609, 0.3539], ["O", 0.8973, 0.7183, 0.3759], ["O", 0.4004, 0.6143, 0.2345], ["O", 0.2747, 0.6575, 0.6355], ["Ti", 0.5254, 0.3617, 0.6044], ["O", 0.2397, 0.3641, 0.6413], ["Zr", 0.0594, 0.1766, 0.6561], ["Ti", 0.7066, 0.9232, 0.4363], ["O", 0.4945, 0.6946, 0.8092], ["O", 0.4337, 0.413, 0.5686], ["Ti", 0.1605, 0.0977, 0.7575], ["Ti", 0.0965, 0.2838, 0.7999], ["O", 0.8354, 0.8685, 0.424], ["Ti", 0.6932, 0.3854, 0.691], ["O", 0.4014, 0.8768, 0.3425], ["Zr", 0.6468, 0.3471, 0.3906], ["O", 0.5748, 0.0893, 0.7156], ["O", 0.6333, 0.4954, 0.6563], ["O", 0.3002, 0.1141, 0.4795], ["O", 0.0152, 0.2793, 0.8763], ["O", 0.6114, 0.3668, 0.7538], ["O", 0.9478, 0.6552, 0.5555], ["Ti", 0.2627, 0.3604, 0.5684], ["O", 0.7193, 0.9587, 0.7662], ["Ti", 0.1818, 0.2926, 0.3415], ["O", 0.7124, 0.0149, 0.5775], ["O", 0.9748, 0.0404, 0.7261], ["Ti", 0.041, 0.2617, 0.5019], ["O", 0.2416, 0.4365, 0.816], ["O", 0.7134, 0.2139, 0.3946], ["O", 0.8201, 0.3432, 0.5616], ["Zr", 0.4732, 0.6657, 0.5038], ["O", 0.2074, 0.986, 0.7628], ["Ti", 0.4469, 0.7594, 0.639], ["Ti", 0.8179, 0.9563, 0.7024], ["O", 0.0886, 0.7389, 0.4198], ["O", 0.0695, 0.5358, 0.7135], ["O", 0.539, 0.168, 0.4663], ["O", 0.6428, 0.0341, 0.4726], ["Ti", 0.3197, 0.3458, 0.702], ["O", 0.2238, 0.968, 0.3454], ["Zr", 0.7612, 0.1543, 0.755], ["O", 0.1554, 0.5463, 0.2639], ["O", 0.6008, 0.7374, 0.4075], ["O", 0.6973, 0.1597, 0.8266], ["O", 0.8908, 0.2625, 0.476], ["O", 0.187, 0.12, 0.6823], ["Zr", 0.822, 0.9258, 0.5613], ["O", 0.1089, 0.7047, 0.3167], ["O", 0.2013, 0.2663, 0.5037], ["O", 0.9643, 0.0963, 0.5207], ["Ti", 0.1696, 0.6884, 0.6803], ["O", 0.3581, 0.561, 0.4377], ["O", 0.4958, 0.8048, 0.709], ["H", 0.6853, 0.7851, 0.2697], ["H", 0.491, 0.654, 0.2395], ["H", 0.5121, 0.6484, 0.312], ["H", 0.1392, 0.6119, 0.2781], ["H", 0.4218, 0.9164, 0.9077], ["H", 0.0288, 0.2363, 0.9053], ["H", 0.6038, 0.3237, 0.8894], ["H", 0.9252, 0.2439, 0.8731]]}, "definitions": "The barrier for holes is the channel's valence edge less the insulator's, and that for electrons is the insulator's conduction edge less the channel's. By our own rule, the glass's valence edge passes over one filled level for every 20 anions, which in oxides usually puts it 0.2 to 0.7 eV under the highest, and with nitrogen can put it further. Its conduction edge passes over up to as many empty levels that are spread over fewer than ten atoms.", "run_times": ["r²SCAN and HSE06 on the channel in our DFT code, 2 runs (3 to 12 atoms): 17 to 235 s each on 16 vCPUs (AMD EPYC, Intel Xeon).", "melt, quench and vibrations of the glass with PET-MAD, 6 runs (105 atoms): 2,243 to 2,755 s each on 4 vCPUs (AMD EPYC).", "r²SCAN relaxation of the glass in our DFT code, 6 runs (105 atoms): 144 to 437 s each on 16 vCPUs (AMD EPYC, Intel Xeon).", "levels of the glass in our DFT code, once with HSE06 and twice with dielectric-dependent PBE0, 6 runs (105 atoms): 324 to 544 s each on 16 vCPUs (AMD EPYC, Intel Xeon).", "melt and quench of the film with PET-MAD, 16 runs (153 atoms): 1,922 to 3,632 s each on 4 vCPUs (AMD EPYC, Intel Xeon).", "relaxation of the sheet on the film with PET-MAD and D3, 16 runs (189 atoms): 472 to 1,123 s each on 4 vCPUs (AMD EPYC).", "r²SCAN+rVV10 relaxation of the stack in our DFT code, 16 runs (189 atoms): 152 to 613 s each on 16 vCPUs (AMD EPYC, Intel Xeon)."]}